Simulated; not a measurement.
{"formula": "Ca2HoUO6", "space_group": "R3", "property": "effective masses", "method": {"name": "r²SCAN+U without spin–orbit coupling or phonons, as the bare bands' conductivity masses, averaged over each edge's carriers at 300 K", "program": "Our DFT code and BoltzTraP2 26.3.1"}, "notes": ["A carrier's mass is the harmonic mean over directions.", "The distance to the next band is the least at one k-point, among the states within 0.1 eV of the edge.", "A density-of-states mass is that of one band with both spins which would hold as many carriers.", "Real 4f levels, which are left out, can lie within the gap, and then take the place of a band edge.", "The moments are held in their order, which a real crystal may have lost at 300 K. Another order, even of nearly the same energy, can halve or double a heavy mass.", "Values are capped at 50 mₑ. A heavier mass is only rough, and the interpolation's noise can make it far too light.", "These masses can depend strongly on the U, and with the same U two codes differed by a quarter in one of our tests. Real carriers in such a crystal may hop as small polarons, which are left out.", "In reality an actinide's 5f bands are much changed by spin–orbit coupling and by correlation, which are left out, so the figures for any edge that is made of them are only a rough guide.", "Coordinates of k are in the reciprocal axes of the conventional cell.", "The remaining notes are on the crystal's structure and ground state.", "Ho is calculated as trivalent, with its 4f electrons held in the core, so their moment and levels are left out. Its PAW file is pslibrary's, regenerated with an added f projector that was set by agreement with VASP.", "The ground state's moments on uranium are the spins alone, without the orbital moments that spin–orbit coupling brings. The real moments on uranium, and their order, may be quite different, or they may vanish.", "The ground state's band edges weren't searched for again with spin–orbit coupling, so its gap with that may be too wide. VASP's runs for spin–orbit coupling didn't start from the ground state's filling of the orbitals, and with a U they may have ended in others.", "In our tests on UO₂, CeO₂ and CeF₃, the gap in r²SCAN+U was about 1 to 3 eV too narrow (against the measured gaps in Chen and Kaltsoyannis, J. Phys. Chem. C 126, 11426, 2022; Lukens et al., Chemical Science, 2023; and Itoh et al., Journal of Luminescence, 2009).", "With spin–orbit coupling a gap in r²SCAN+U is usually too narrow, so it needn't be nearer the real one than the gap without.", "The ground state's values with spin–orbit coupling are our DFT code's without it, plus the changes that VASP finds in r²SCAN+U, since our DFT code can't add it with our PAW files that hold 4f electrons in the core.", "r²SCAN+U can choose the wrong magnetic order, or give one to a crystal that really has none."], "caution": "Some of these results are doubtful; see the notes after them.", "structure": {"cell": {"a": 5.817, "c": 14.93}, "sites": [["Ca", "3a", 0, 0, 0], ["Ca", "3a", 0, 0, 0.4966], ["Ho", "3a", 0, 0, 0.2188], ["U", "3a", 0, 0, 0.7148], ["O", "9b", 0.0578, 0.3494, 0.7845], ["O", "9b", 0.0637, 0.6982, 0.2879]], "relaxed_in": "r²SCAN+U (U = 1 eV on uranium)", "starting_structure": "a calculated one from the Alexandria database"}, "values": {"electron_mass_mₑ": 6.6, "electron_masses_by_direction_mₑ": {"in the ab plane": 7.1, "along c": 5.8}, "electron_density_of_states_mass_mₑ": 7.4, "effective_density_of_conduction_states_at_300_K_per_cm3": 5.1e+20, "conduction_bottom_at": "near k = (0, 0, 1.18)", "distance_to_the_next_conduction_band_of_its_spin_eV": 0.0, "distance_to_the_conduction_bottom_of_the_other_spin_eV": 0.2, "hole_mass_mₑ": "over 50", "hole_masses_by_direction_mₑ": {"in the ab plane": "over 50", "along c": "over 50"}, "hole_density_of_states_mass_mₑ": 37, "effective_density_of_valence_states_at_300_K_per_cm3": 5.8e+21, "valence_top_at": "near k = (0, 0, 1.18)", "distance_to_the_next_valence_band_of_its_spin_eV": 1.36, "distance_to_the_valence_top_of_the_other_spin_eV": 1.27}, "ground_state": {"method": "r²SCAN+U", "program": "our DFT code", "energy_above_hull_meV_per_atom": 2, "magnetic_order_without_4f_moments": "ferromagnetic", "kind_of_order_is_decided_in_this_method": false}, "notes_on_the_results": {"notes": ["Holes, whose edge lies at a point near k = (0, 0, 1.18): 3400 mₑ in the ab plane and 1700 along c, with a harmonic mean of 2500. Their density-of-states mass, that of one band with both spins which would hold as many carriers as all their valleys do, is 37.5 mₑ. At the edge's own wavevector, the next band of its spin lies 1.50 eV lower. Among the states within 0.1 eV of the edge, that vertical distance falls to about 1.36 eV. The other spin's edge lies about 1.27 eV lower.", "A check of the slopes at some points suggests that the interpolation makes the electrons about 8% too heavy.", "The remaining notes are on the crystal's structure and ground state.", "The magnetic order is undecided, since the lowest states are too close to rank with confidence.", "The gap depends on the order: in r²SCAN+U and on the same k-points, another state, with opposed spins and no net moment, has a gap that is 0.09 eV wider."], "on_the_method": {"known_error": "We have no test on magnets or on bands as narrow as its electrons' and holes', whose masses depend strongly on the functional and the U, and whose real carriers often hop as small polarons."}}, "run_times": {"this_property": ["Our DFT code, r²SCAN+U single point with band energies, 7 runs (10 atoms, 392 k-points, spin-polarised): from 9 s (bands at 17 k-points) to 88 s (bands at 320 k-points) on 16 vCPUs, summing to 5.3 min.", "BoltzTraP2, band interpolation and Boltzmann transport (10 atoms, 10 bands, 378 irreducible k-points): 32 s on 4 vCPUs (AMD EPYC).", "Together these used 86 vCPU-minutes."]}}